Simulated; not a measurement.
{"formula": "Ba3Pd7Pt2", "space_group": "R-3m", "property": "orbital make-up of the electronic states", "method": {"name": "r²SCAN, with Löwdin's projections of the states", "program": "our DFT code", "known_error": "In our tests on 61 crystals, our DFT code and VASP agreed within 0.05 eV on a centre and 1 point on a share nine times in ten, but another choice of orbitals often changes a share by 10 to 60% of itself, and typically moves a centre by 0.1 eV, or by 0.3 for an early metal's d and 0.7 for a metal's p."}, "notes": ["Our DFT code projects the states on free atoms' orbitals, made orthogonal by Löwdin's method, and our own script averages over energy, so counts and shares are approximate.", "A shell's centre is the mean energy of the middle 80% of its filled states, over all its element's atoms, and its marks are the means around their 10% and 90% points. Its count includes its share of the bonds, so a formally empty shell has one too.", "Energies are from the Fermi level, and states are counted down to −12 eV, or −17 for Ba 5p. A shell may have gaps between its marks, so its centre is a mean and needn't be a level. Weight in a distant band can pull a mark far out, and the centre too.", "Densities of states are of both spins, and are converged to about 5%, except beside narrow peaks and in dips. Those at the Fermi level are averaged over about 0.1 eV, so beside a steep edge they take in its tail.", "The rest of the states lies in shells that aren't named, such as most elements' outer s, or in no orbital, as between the atoms. Most metals' empty p shells aren't projected on, so their neighbours' counts and shares take in part of that weight.", "The empty d shell of Ba is projected on for the shares, and not for the counts.", "The d shell of Ba is wide enough to take in part of the neighbours' states, so its weight at the Fermi level can be too high.", "These states are calculated without spin–orbit coupling, which would split Ba 5p and Pt 5d."], "values": {"filled_shells": {"Ba 5p": {"electrons_per_atom": 6.0, "centre_eV": -13.21, "lower_mark_eV": -13.9, "upper_mark_eV": -11.9}, "Pd 4d": {"electrons_per_atom": 9.4, "centre_eV": -2.49, "lower_mark_eV": -4.1, "upper_mark_eV": -1.0}, "Pt 5d": {"electrons_per_atom": 9.1, "centre_eV": -2.47, "lower_mark_eV": -4.4, "upper_mark_eV": -0.7}}, "states_at_the_fermi_level_per_eV_per_atom": 0.67, "mean_states_per_eV_per_atom_in_ranges_from_the_fermi_level": {"−1.5 to 0 eV": 1.25, "−0.3 to 0 eV": 0.5, "0 to 0.3 eV": 0.6, "0 to 1.5 eV": 0.34}, "shares_at_the_fermi_level_percent": {"Pd 4d": 56, "Pt 5d": 32, "Ba 5d": 4, "the rest": 8}, "states_at_the_fermi_level_per_eV_per_atom_of_its_element": {"Ba 5d": 0.11, "Pd 4d": 0.64, "Pt 5d": 1.3}}, "structure": {"cell": {"a": 5.649, "c": 26.706}, "sites": [["Ba", "3a", 0, 0, 0], ["Ba", "6c", 0, 0, 0.1388], ["Pd", "3b", 0, 0, 0.5], ["Pd", "18h", 0.1661, 0.8339, 0.2529], ["Pt", "6c", 0, 0, 0.3326]], "relaxed_in": "r²SCAN", "starting_structure": "a calculated one from the Alexandria database"}, "ground_state": {"method": "r²SCAN", "program": "our DFT code", "energy_above_hull_meV_per_atom": 57, "magnetic_order": "none"}, "notes_on_the_results": {"notes": ["Within 1.5 eV of the Fermi level the density of states, per eV and atom and averaged over about 0.1 eV, is highest (1.97) at the lower end of that range. Within 1.5 eV of the Fermi level it is lowest (0.20) at +0.85 eV."]}, "run_times": {"this_property": ["Our DFT code, r²SCAN single point with density of states, 2 runs (12 atoms, 8×8×8 k-mesh, 14×14×14 k-mesh for the density of states): 32 to 48 s each on 16 vCPUs (AMD EPYC).", "Of these, the runs added for the analysis of the shells (methods run: r²SCAN) used 8.5 vCPU-minutes.", "Of these, the runs added for the analysis of the Fermi level (methods run: r²SCAN) used 13 vCPU-minutes.", "A calculation may also rest on runs that weren't added for it."]}}